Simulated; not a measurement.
{"formula": "Y2Sc4Te9", "space_group": "P-3c1", "property": "band gap", "method": {"name": "HSE06, without phonons or spin–orbit coupling, but for the values that name the coupling", "program": "dft", "known_error": "In our tests on 150 semiconductors to which it gave 1 to 4 eV, HSE06 missed the measured gap by 0.3 eV on average, and was up to about 1 eV too narrow in ionic ones."}, "notes": ["The change that spin–orbit coupling makes to the gap is from HSE06 made self-consistent with it.", "HSE06's band edges weren't searched for again with the coupling, so its gap with that may really be narrower.", "In our tests on 16 gaps under 4 eV, HSE06 with the coupling was 0.2 eV narrower than measured on average, and it can be 1 eV narrower in an ionic crystal."], "caution": "The crystal's structure or ground state is in some doubt; see the notes after the results.", "values": {"band_gap_eV": 1.3, "gap_type": "indirect", "valence_top_at": "Γ", "conduction_bottom_at": "M", "least_direct_gap_eV": 1.38, "least_direct_gap_at": "Γ", "band_gap_with_spin_orbit_eV": 1.02, "least_direct_gap_with_spin_orbit_eV": 1.1}, "structure": {"cell": {"a": 7.372, "c": 20.285}, "sites": [["Y", "4c", 0, 0, 0.1568], ["Sc", "4d", "1/3", "2/3", 0.0065], ["Sc", "4d", "1/3", "2/3", 0.3267], ["Te", "6f", 0.3308, 0, 0.25], ["Te", "12g", 0.014, 0.361, 0.9178]], "relaxed_in": "r²SCAN+rVV10", "starting_structure": "a calculated one from the Alexandria database"}, "ground_state": {"method": "r²SCAN+rVV10", "program": "dft", "energy_above_hull_meV_per_atom": 52, "band_gap_eV": 0.91, "band_gap_with_spin_orbit_eV": 0.66, "magnetic_order": "none"}, "notes_on_the_results": {"notes": ["The remaining notes are on the crystal's structure and ground state.", "The ground state's band edges weren't searched for again with spin–orbit coupling, so its gap with that may be too wide."]}, "run_times": {"this_property": ["HSE06 single point with band energies, 2 runs (30 atoms, 9 k-points): 35 s (bands at 1 k-point) and 92 s (bands at 4 k-points) on 32 vCPUs (Intel Xeon).", "HSE06+SOC single point with band energies (30 atoms, 9 k-points, bands at 1 k-point): 3.2 min on 32 vCPUs (AMD EPYC).", "Together these used 2.8 vCPU-hours."]}}